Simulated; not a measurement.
{"formula": "TaFe4Co", "space_group": "F-43m", "property": "Bader charges", "method": {"name": "r²SCAN, with Bader's analysis of the density", "program": "our DFT code", "known_error": "In our tests on over 100 crystals, our DFT code's and VASP's mean charges of an element differed by 0.01 e in the median, and by about 0.3 e at most, in perchlorates, where our DFT code's match a calculation with all the electrons."}, "notes": ["A Bader charge is not an oxidation state: in a salt it's usually smaller, and in an alloy it also counts how the atoms share the space.", "Our own script averages the atoms' charges, and gives any maximum of the density on a bond between two like atoms of a non-metal or metalloid to those atoms.", "Electrons between the atoms, as in an electride, count as an atom's unless the density has a maximum there.", "The values leave out spin–orbit coupling.", "The remaining notes are on the crystal's structure and ground state.", "r²SCAN puts the magnetic metals Cr, Fe and Co too low in energy beside many of their compounds, so one that has been made can seem unstable, most of all where that element is among its competing phases.", "r²SCAN can give a metal moments that are too large, or that the real one lacks, and can choose the wrong order."], "values": {"mean_charges_e": {"Ta": 1.13, "Fe": -0.26, "Co": -0.09}, "mean_basin_volumes_Å3": {"Ta": 14.4, "Fe": 11.9, "Co": 13.0}}, "structure": {"cell": {"a": 6.697}, "sites": [["Ta", "4a", 0, 0, 0], ["Fe", "16e", 0.6249, 0.6249, 0.6249], ["Co", "4c", 0.25, 0.25, 0.25]], "relaxed_in": "r²SCAN", "starting_structure": "a calculated one from the Alexandria database"}, "ground_state": {"method": "r²SCAN", "program": "our DFT code", "energy_above_hull_meV_per_atom": 159, "magnetic_order": "ferrimagnetic"}, "run_times": {"this_property": ["Our DFT code, r²SCAN single point with Bader charges (6 atoms, 11×11×11 k-mesh, spin-polarised): 77 s on 4 vCPUs (Intel Xeon)."]}}